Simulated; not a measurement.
{"series": "Al (in place of Ir) paired with another guest in Ir", "what_changes": "the other guest", "about": "These values are gathered from the members' own records, and the series may have further members that aren't given here. A pair of members is compared in the methods that have both. The methods disagree on it if two put it in opposite orders, each by more than any stated margin, and it's otherwise too close to tell if one is within that margin. Signs are counted likewise. A percentage is null where the mean size is within the margin. Agreement between methods doesn't show that they're right.", "quantities": [{"quantity": "the greatest binding energy among the forms calculated, positive where the two attract, in eV", "methods_and_checks": ["Plane-wave PAW DFT in VASP 6.6.1, at 0 K and with no zero-point energy, in one periodic supercell of the ideal crystal. The learned potential PET-MAD proposed starts, and r²SCAN relaxed them. PBEsol and RPBE are single points on those structures, scaled to each one's own volume, and might themselves prefer others. All three share r²SCAN's corrections for a denser k-mesh and for elastic images. Against five measured pairs of substitutional metals in Cu and Ag, r²SCAN's mean error is 0.03 eV (29%), and it missed our mark on their differences, so close members may be out of order. It binds six measured pairs with interstitial guests in Nb and Ta 8 to 80% too weakly, which met our mark for two interstitials, and missed it for an interstitial with a substitutional guest. Compounds haven't been checked. In three tests in Al and Cu, a larger cell moved r²SCAN's values by 0.001 to 0.08 eV (2 to 60%)."], "members": [{"member": "Al (in place of Ir)", "note": "r²SCAN's are 4.72 Å apart.", "r²SCAN": -0.063, "PBEsol": -0.047, "RPBE": -0.05}, {"member": "C (between the sites)", "note": "r²SCAN's are 3.40 Å apart. Its own record lists doubts.", "r²SCAN": 0.172, "PBEsol": 0.17, "RPBE": 0.166}, {"member": "F (off-centre in a vacancy of Ir)", "note": "r²SCAN's are 1.81 Å apart. Its own record lists doubts.", "r²SCAN": 1.007, "PBEsol": 0.883, "RPBE": 0.912}, {"member": "H (between the sites)", "note": "r²SCAN's are 3.31 Å apart.", "r²SCAN": 0.064, "PBEsol": 0.061, "RPBE": 0.058}, {"member": "N (between the sites)", "note": "r²SCAN's are 1.79 Å apart. Its own record lists doubts.", "r²SCAN": 0.527, "PBEsol": 0.503, "RPBE": 0.468}, {"member": "O (off-centre in a vacancy of Ir)", "note": "r²SCAN's are 1.79 Å apart. Its own record lists doubts.", "r²SCAN": 0.94, "PBEsol": 0.86, "RPBE": 0.867}], "agreement": {"margin": 0.02, "all methods": {"on_each_member's_sign": {"agree": 6, "disagree": 0}, "on_each_pair's_order": {"agree": 15, "disagree": 0}}, "PBEsol against r²SCAN": {"on_each_member's_sign": {"agree": 6, "disagree": 0}, "on_each_pair's_order": {"agree": 15, "disagree": 0}, "mean_difference": -0.0362, "mean_absolute_difference_as_percent_of_the_mean_size": 9.0, "mean_absolute_difference_in_changes_between_members_as_percent_of_their_mean_size": 11.5}, "RPBE against r²SCAN": {"on_each_member's_sign": {"agree": 6, "disagree": 0}, "on_each_pair's_order": {"agree": 15, "disagree": 0}, "mean_difference": -0.0377, "mean_absolute_difference_as_percent_of_the_mean_size": 9.1, "mean_absolute_difference_in_changes_between_members_as_percent_of_their_mean_size": 9.5}}}, {"quantity": "the binding energy of the closest form calculated (r²SCAN's lowest of any within 0.15 Å of the least distance), positive where the two attract, in eV", "methods_and_checks": ["Plane-wave PAW DFT in VASP 6.6.1, at 0 K and with no zero-point energy, in one periodic supercell of the ideal crystal. The learned potential PET-MAD proposed starts, and r²SCAN relaxed them. PBEsol and RPBE are single points on those structures, scaled to each one's own volume, and might themselves prefer others. All three share r²SCAN's corrections for a denser k-mesh and for elastic images. Against five measured pairs of substitutional metals in Cu and Ag, r²SCAN's mean error is 0.03 eV (29%), and it missed our mark on their differences, so close members may be out of order. It binds six measured pairs with interstitial guests in Nb and Ta 8 to 80% too weakly, which met our mark for two interstitials, and missed it for an interstitial with a substitutional guest. Compounds haven't been checked. In three tests in Al and Cu, a larger cell moved r²SCAN's values by 0.001 to 0.08 eV (2 to 60%)."], "members": [{"member": "Al (in place of Ir)", "note": "r²SCAN's are 2.82 Å apart.", "r²SCAN": -0.162, "PBEsol": -0.14, "RPBE": -0.144}, {"member": "C (between the sites)", "note": "r²SCAN's are 2.18 Å apart. Its own record lists doubts.", "r²SCAN": 0.035, "PBEsol": 0.019, "RPBE": 0.005}, {"member": "F (off-centre in a vacancy of Ir)", "note": "r²SCAN's are 1.81 Å apart. Its own record lists doubts.", "r²SCAN": 1.007, "PBEsol": 0.883, "RPBE": 0.912}, {"member": "H (between the sites)", "note": "r²SCAN's are 1.83 Å apart.", "r²SCAN": -0.033, "PBEsol": -0.166, "RPBE": -0.084}, {"member": "N (between the sites)", "note": "r²SCAN's are 1.79 Å apart. Its own record lists doubts.", "r²SCAN": 0.527, "PBEsol": 0.503, "RPBE": 0.468}, {"member": "O (off-centre in a vacancy of Ir)", "note": "r²SCAN's are 1.79 Å apart. Its own record lists doubts.", "r²SCAN": 0.94, "PBEsol": 0.86, "RPBE": 0.867}], "agreement": {"margin": 0.02, "all methods": {"on_each_member's_sign": {"agree": 5, "disagree": 0, "too_close_to_tell": 1}, "on_each_pair's_order": {"agree": 14, "disagree": 1}}, "PBEsol against r²SCAN": {"on_each_member's_sign": {"agree": 5, "disagree": 0, "too_close_to_tell": 1}, "on_each_pair's_order": {"agree": 14, "disagree": 1}, "mean_difference": -0.0592, "mean_absolute_difference_as_percent_of_the_mean_size": 14.8, "mean_absolute_difference_in_changes_between_members_as_percent_of_their_mean_size": 12.5}, "RPBE against r²SCAN": {"on_each_member's_sign": {"agree": 5, "disagree": 0, "too_close_to_tell": 1}, "on_each_pair's_order": {"agree": 15, "disagree": 0}, "mean_difference": -0.0483, "mean_absolute_difference_as_percent_of_the_mean_size": 12.1, "mean_absolute_difference_in_changes_between_members_as_percent_of_their_mean_size": 7.6}}}]}